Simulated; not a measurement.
{"formula": "C4H2KN3O", "space_group": "P2_1/c", "property": "band gap", "method": {"name": "HSE06, without phonons or spin–orbit coupling, but for the values that name the coupling", "program": "dft"}, "notes": ["HSE06's band edges were sought on its k-mesh, at points where the ground state's bands lie at or near their edges, and where its own levels pointed to a narrower gap. So a place that symmetry doesn't fix is usually taken from those bands, and is only rough.", "Coordinates of k are in the reciprocal axes of the conventional cell."], "structure": {"cell": {"a": 8.175, "b": 3.748, "c": 19.017, "beta": 94.06}, "sites": [["K", "4e", 0.153, 0.1825, 0.0962], ["C", "4e", 0.167, 0.229, 0.325], ["C", "4e", 0.2432, 0.5616, 0.9365], ["C", "4e", 0.2938, 0.0992, 0.3757], ["C", "4e", 0.4592, 0.1428, 0.3656], ["O", "4e", 0.0183, 0.1936, 0.3365], ["N", "4e", 0.1932, 0.6939, 0.9861], ["N", "4e", 0.2111, 0.117, 0.7655], ["N", "4e", 0.4038, 0.6873, 0.1459], ["H", "4e", 0.124, -0.0146, 0.7342], ["H", "4e", 0.3293, 0.0621, 0.758]], "relaxed_in": "r²SCAN+rVV10", "starting_structure": "a measured one from the Crystallography Open Database"}, "values": {"band_gap_eV": 5.08, "gap_type": "indirect", "valence_top_at": "near k = (0.2, 0.17, 0.47)", "conduction_bottom_at": "zone-boundary point k = (0.5, 0.5, 0)", "least_direct_gap_eV": 5.13, "least_direct_gap_at": "Γ", "band_gap_with_spin_orbit_eV": 5.08}, "ground_state": {"method": "r²SCAN+rVV10", "program": "dft", "energy_above_hull_meV_per_atom": 193, "band_gap_eV": 4.13, "magnetic_order": "none"}, "notes_on_the_results": {"notes": ["Spin–orbit coupling doesn't change the gap in r²SCAN on this structure, and so is taken not to change HSE06's."], "on_the_method": {"known_error": "In our tests on crystals other than halides to which it gave 4 to 6 eV, HSE06 missed 14 measured band gaps by 0.4 eV on average, nearly always too narrow, and 28 edges of absorption by as much, either way."}}, "run_times": {"this_property": ["HSE06 single point with band energies (44 atoms, 15 k-points, bands at 9 k-points): 53 s on 16 vCPUs (AMD EPYC).", "r²SCAN single point (44 atoms, 16 k-points): 25 s on 4 vCPUs (AMD EPYC).", "r²SCAN single point (44 atoms, 72 k-points): 18 s on 16 vCPUs (AMD EPYC).", "r²SCAN single point with band energies, 2 runs (44 atoms, 16 k-points): 18 s (bands at 71 k-points) and 24 s (bands at 68 k-points) on 16 vCPUs (AMD EPYC).", "r²SCAN+SOC single point with band energies (44 atoms, 16 k-points, with a search for the band edges over many further k-points): 25 s on 16 vCPUs (AMD EPYC).", "Together these used 38 vCPU-minutes.", "Of these, the runs added for a study of the band edges with spin–orbit coupling (methods run: r²SCAN, r²SCAN+SOC) used 24 vCPU-minutes.", "A calculation may also rest on runs that weren't added for it."]}}